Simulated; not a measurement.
{"series": "Loss of X from BiX2 as a radical, in the gas", "what_changes": "the ligand X", "about": "These values are gathered from the members' own records, and the series may have further members that aren't given here. A pair of members is compared in the methods that have both. The methods disagree on it if two put it in opposite orders, each by more than any stated margin, and it's otherwise too close to tell if one is within that margin. Signs are counted likewise. A percentage is null where the mean size is within the margin. Agreement between methods doesn't show that they're right.", "quantities": [{"quantity": "the reaction's enthalpy at 298 K, in kJ/mol", "methods_and_checks": ["Single points, in Gaussian bases, on PBE0-D3(BJ) structures, with shared vibrational and spin–orbit terms. CCSD(T) is in a triple-zeta basis, with MP2's correction to quadruple zeta. A member may never have been made. The check that follows covers only the members that are marked as within it. On 36 measured main-group bond enthalpies (nearly all to H, halogens or alkyls, and none of them to Ga or In), ωB97M-V is off by a mean of 10 kJ/mol (3.1%), and passes the marks that were set beforehand."], "members": [{"member": "BiH2 (X = H)", "note": "BiH has a degenerate ground state, whose spin–orbit lowering (about 30 kJ/mol to first order) is treated only roughly, and may be missed in part or wholly. Every method shares that error.", "ωB97M-V": 205.5, "PBE0-D3(BJ)": 199.9, "r²SCAN-D4": 201.8, "ωB97M(2)": 204.0, "CCSD(T)": 203.4}, {"member": "BiMe2 (X = Me)", "ωB97M-V": 168.5, "PBE0-D3(BJ)": 166.0, "r²SCAN-D4": 150.4, "ωB97M(2)": 170.6, "CCSD(T)": 164.4}, {"member": "BiEt2 (X = Et)", "ωB97M-V": 155.0, "PBE0-D3(BJ)": 150.8, "r²SCAN-D4": 135.1, "ωB97M(2)": 159.6, "CCSD(T)": 156.3}, {"member": "BiF2 (X = F)", "note": "BiF has a degenerate ground state, whose spin–orbit lowering (about 32 kJ/mol to first order) is treated only roughly, and may be missed in part or wholly. Every method shares that error.", "ωB97M-V": 363.9, "PBE0-D3(BJ)": 355.9, "r²SCAN-D4": 368.9, "ωB97M(2)": 363.3, "CCSD(T)": 355.5}, {"member": "BiCl2 (X = Cl)", "note": "BiCl has a degenerate ground state, whose spin–orbit lowering (about 32 kJ/mol to first order) is treated only roughly, and may be missed in part or wholly. Every method shares that error.", "ωB97M-V": 259.9, "PBE0-D3(BJ)": 263.2, "r²SCAN-D4": 265.6, "ωB97M(2)": 256.5, "CCSD(T)": 248.2}, {"member": "BiBr2 (X = Br)", "note": "BiBr has a degenerate ground state, whose spin–orbit lowering (about 33 kJ/mol to first order) is treated only roughly, and may be missed in part or wholly. Every method shares that error.", "ωB97M-V": 201.6, "PBE0-D3(BJ)": 216.6, "r²SCAN-D4": 218.6, "ωB97M(2)": 210.0, "CCSD(T)": 204.1}, {"member": "BiI2 (X = I)", "note": "BiI has a degenerate ground state, whose spin–orbit lowering (about 34 kJ/mol to first order) is treated only roughly, and may be missed in part or wholly. Every method shares that error.", "ωB97M-V": 144.0, "PBE0-D3(BJ)": 163.9, "r²SCAN-D4": 160.0, "ωB97M(2)": 156.5, "CCSD(T)": 151.3}, {"member": "Bi(NMe2)2 (X = NMe2, dimethylamido)", "note": "In ωB97M-V the broken-symmetry singlet (a mixture of spins, with ⟨S²⟩ = 0.79 in ωB97M-V) of Bi(NMe2) is only 10 kJ/mol higher, which is too little to be sure of its spin.", "ωB97M-V": 132.2, "PBE0-D3(BJ)": 126.6, "r²SCAN-D4": 117.8, "ωB97M(2)": 142.1, "CCSD(T)": 139.2}, {"member": "Bi(OH)2 (X = OH, hydroxo)", "ωB97M-V": 259.8, "PBE0-D3(BJ)": 253.4, "r²SCAN-D4": 256.7, "ωB97M(2)": 264.6, "CCSD(T)": 256.5}], "agreement": {"margin": 4.0, "all methods": {"on_each_member's_sign": {"agree": 9, "disagree": 0}, "on_each_pair's_order": {"agree": 32, "disagree": 3, "too_close_to_tell": 1}}, "PBE0-D3(BJ) against ωB97M-V": {"on_each_member's_sign": {"agree": 9, "disagree": 0}, "on_each_pair's_order": {"agree": 32, "disagree": 1, "too_close_to_tell": 3}, "mean_difference": 0.656, "mean_absolute_difference_as_percent_of_the_mean_size": 3.7, "mean_absolute_difference_in_changes_between_members_as_percent_of_their_mean_size": 12.9}, "r²SCAN-D4 against ωB97M-V": {"on_each_member's_sign": {"agree": 9, "disagree": 0}, "on_each_pair's_order": {"agree": 32, "disagree": 2, "too_close_to_tell": 2}, "mean_difference": -1.72, "mean_absolute_difference_as_percent_of_the_mean_size": 5.4, "mean_absolute_difference_in_changes_between_members_as_percent_of_their_mean_size": 19.6}, "ωB97M(2) against ωB97M-V": {"on_each_member's_sign": {"agree": 9, "disagree": 0}, "on_each_pair's_order": {"agree": 33, "disagree": 0, "too_close_to_tell": 3}, "mean_difference": 4.09, "mean_absolute_difference_as_percent_of_the_mean_size": 2.5, "mean_absolute_difference_in_changes_between_members_as_percent_of_their_mean_size": 7.8}, "CCSD(T) against ωB97M-V": {"on_each_member's_sign": {"agree": 9, "disagree": 0}, "on_each_pair's_order": {"agree": 34, "disagree": 0, "too_close_to_tell": 2}, "mean_difference": -1.28, "mean_absolute_difference_as_percent_of_the_mean_size": 2.5, "mean_absolute_difference_in_changes_between_members_as_percent_of_their_mean_size": 9.2}}}, {"quantity": "the length of the bond that breaks, in Å", "methods_and_checks": ["Relaxed in PBE0-D3(BJ), in the DFT code. On 33 measured gas-phase bond lengths, PBE0-D3(BJ) is off by a mean of 0.009 Å (0.5%), and passes the marks that were set beforehand."], "members": [{"member": "BiH2 (X = H)", "PBE0-D3(BJ)": 1.788}, {"member": "BiMe2 (X = Me)", "PBE0-D3(BJ)": 2.254}, {"member": "BiEt2 (X = Et)", "PBE0-D3(BJ)": 2.269}, {"member": "BiF2 (X = F)", "PBE0-D3(BJ)": 2.004}, {"member": "BiCl2 (X = Cl)", "PBE0-D3(BJ)": 2.427}, {"member": "BiBr2 (X = Br)", "PBE0-D3(BJ)": 2.575}, {"member": "BiI2 (X = I)", "PBE0-D3(BJ)": 2.78}, {"member": "Bi(NMe2)2 (X = NMe2, dimethylamido)", "PBE0-D3(BJ)": 2.128}, {"member": "Bi(OH)2 (X = OH, hydroxo)", "PBE0-D3(BJ)": 2.065}]}]}